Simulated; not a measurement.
{"formula": "FeScF6", "space_group": "Fm-3m", "property": "refractive index and optical absorption", "method": {"name": "r²SCAN+U by independent particles, moved to HSE06's gap, without excitons, local fields, phonons or spin–orbit coupling", "program": "dft", "known_error": "We have no test on magnets, and in our tests on 54 other crystals with direct gaps over 1.2 eV, it missed the refractive index measured below the gap by 3% on average."}, "notes": ["In a magnet one shift for all transitions is crude, and those within an ion's own shell, which colour many such crystals, are missing.", "The onsets share the error of HSE06's gap. In our tests on 44 magnetic insulators of 3d metals, HSE06 missed the measured gap, mostly an edge of absorption, by 0.7 eV on average, and was usually too wide.", "The remaining notes are on the crystal's structure and ground state.", "In our tests on five chlorides and bromides, the gap in r²SCAN with a U was up to 1.5 eV too narrow. We have tested no fluoride, whose gap may be several eV too narrow.", "r²SCAN+U can choose the wrong magnetic order, or give one to a crystal that really has none."], "values": {"refractive_index_at_long_wavelengths": 1.46, "electronic_permittivity": 2.14, "refractive_index_at_589_nm": 1.48, "abbe_number": 47, "onset_of_direct_absorption_at_1_per_μm_eV": 5.72, "onset_above_band_gap_eV": 0.01, "onset_of_direct_absorption_at_10_per_μm_eV": 6.26, "direct_absorption_at_589_nm_per_μm": 0, "efficiency_of_an_ideal_solar_cell_0.5_μm_thick_by_direct_absorption_percent": 0.0}, "structure": {"cell": {"a": 7.892}, "sites": [["Fe", "4a", 0, 0, 0], ["Sc", "4b", 0.5, 0.5, 0.5], ["F", "24e", 0.2449, 0, 0]], "relaxed_in": "r²SCAN+U (U = 2.5 eV on Fe)", "starting_structure": "a calculated one from the Alexandria database"}, "ground_state": {"method": "r²SCAN+U", "program": "dft", "energy_above_hull_meV_per_atom": 12, "magnetic_order": "antiferromagnetic"}, "notes_on_the_results": {"notes": ["Every transition is moved up by 1.35 eV, which makes the least direct gap 5.72 eV, as in HSE06. That is also its band gap, to within 0.02 eV.", "The transition across r²SCAN+U's least direct gap is weak: its Kane energy 2|p|²/m is 0.05 eV, as a mean over polarisations. Several states lie at each end, and the Kane energy is summed over those at one end. The first transition at that point whose mean Kane energy is 1 eV or more lies 1.03 eV higher.", "The polarisations' onsets lie close together: their spread, from where one reaches 1 per μm to where all do, is 0.03 eV.", "Up to 13 eV, the mean ε₂, smoothed by 0.1 eV, has 6 peaks, of which the lowest in energy and the most prominent are 2.5 at 6.6 eV, 0.84 at 7.6 eV, 4.1 at 9.4 eV and 2.2 at 11.1 eV."]}, "run_times": {"this_property": ["HSE06 single point with band energies (16 atoms, 25 k-points, bands at 4 k-points, spin-polarised): 30 s on 16 vCPUs (AMD EPYC).", "r²SCAN+U single point with independent-particle optics (16 atoms, 256 k-points, 141 bands, k·p interpolation between the k-points, spin-polarised): 46 s on 16 vCPUs (AMD EPYC).", "r²SCAN+U single point with independent-particle optics (16 atoms, 256 k-points, 1 k-point for the optics, 50 empty bands, spin-polarised): 26 s on 16 vCPUs (AMD EPYC).", "Together these used 27 vCPU-minutes."]}}